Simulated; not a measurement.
{"formula": "C18H48Ge4Si", "space_group": "R3", "property": "orbital make-up of the electronic states", "method": {"name": "r²SCAN+rVV10, with Löwdin's projections of the states", "program": "our DFT code", "known_error": "In our tests on 61 crystals, our DFT code and VASP agreed within 0.05 eV on a centre and 1 point on a share nine times in ten, but another choice of orbitals often changes a share by 10 to 60% of itself, and typically moves a centre by 0.1 eV, or by 0.3 for an early metal's d and 0.7 for a metal's p."}, "notes": ["Our DFT code projects the states on free atoms' orbitals, made orthogonal by Löwdin's method, and our own script averages over energy, so counts and shares are approximate.", "A shell's centre is the mean energy of the middle 80% of its filled states, over all its element's atoms, and its marks are the means around their 10% and 90% points. Its count includes its share of the bonds, so a formally empty shell has one too.", "The shares of the highest filled and the lowest empty state are means over any states that are degenerate with them. Those within 0.3 eV can differ, since a flatter band nearby can outweigh that state.", "The remaining notes are on the crystal's structure and ground state.", "In a crystal of molecules, the gap in r²SCAN+rVV10 was typically 35 to 45% narrower than by G₀W₀ in our tests."], "caution": "Some of these results are doubtful; see the notes after them.", "values": {"filled_shells": {"Ge 4s": {"electrons_per_atom": 1.1, "centre_eV": -7.59, "lower_mark_eV": -12.8, "upper_mark_eV": -4.6}, "Ge 4p": {"electrons_per_atom": 2.4, "centre_eV": -2.14, "lower_mark_eV": null, "upper_mark_eV": -0.1}, "Si 3p": {"electrons_per_atom": 2.1, "centre_eV": null, "lower_mark_eV": null, "upper_mark_eV": -0.1}, "C 2p": {"electrons_per_atom": 3.5, "centre_eV": -3.93, "lower_mark_eV": -6.7, "upper_mark_eV": -1.3}, "H 1s": {"electrons_per_atom": 0.7, "centre_eV": -5.05, "lower_mark_eV": -11.3, "upper_mark_eV": -2.3}}, "shares_within_0.3_eV_of_the_valence_band_top_percent": {"Ge 4p": 55, "C 2p": 26, "Si 3p": 8, "H 1s": 7, "Ge 4s": 1, "the rest": 3}, "shares_within_0.3_eV_of_the_conduction_band_bottom_percent": {"H 1s": 39, "Ge 4p": 6, "C 2p": 6, "Ge 4s": 3, "Si 3p": 2, "the rest": 43}, "shares_of_the_highest_filled_state_percent": {"Ge 4p": 59, "C 2p": 28, "H 1s": 8, "Ge 4s": 1, "Si 3p": 1, "the rest": 3}, "shares_of_the_lowest_empty_state_percent": {"H 1s": 43, "C 2p": 6, "Ge 4p": 3, "Ge 4s": 2, "Si 3p": 1, "the rest": 45}}, "structure": {"cell": {"a": 14.343, "c": 10.739}, "sites": [["Ge", "3a", 0, 0, -0.0012], ["Ge", "9b", 0.0618, 0.8854, 0.09], ["Si", "3a", 0, 0, 0.776], ["C", "9b", 0.0216, 0.1362, 0.7238], ["C", "9b", 0.0323, 0.8686, 0.2694], ["C", "9b", 0.0511, 0.269, 0.0693], ["C", "9b", 0.0534, 0.1646, 0.587], ["C", "9b", 0.078, 0.6724, 0.689], ["C", "9b", 0.1879, 0.4435, 0.421], ["H", "9b", 0.0126, 0.7385, 0.9239], ["H", "9b", 0.0256, 0.6947, 0.0738], ["H", "9b", 0.039, 0.8707, 0.5641], ["H", "9b", 0.0454, 0.2853, 0.9712], ["H", "9b", 0.0542, 0.1118, 0.314], ["H", "9b", 0.063, 0.2436, 0.5653], ["H", "9b", 0.0766, 0.8331, 0.3115], ["H", "9b", 0.0886, 0.1957, 0.7811], ["H", "9b", 0.1015, 0.3455, 0.117], ["H", "9b", 0.1021, 0.4059, 0.7764], ["H", "9b", 0.1144, 0.008, 0.5241], ["H", "9b", 0.1083, 0.3769, 0.396], ["H", "9b", 0.1237, 0.7597, 0.7004], ["H", "9b", 0.1848, 0.1314, 0.2868], ["H", "9b", 0.2007, 0.4361, 0.52], ["H", "9b", 0.1848, 0.7526, 0.3695]], "relaxed_in": "r²SCAN+rVV10", "starting_structure": "a measured one from the Crystallography Open Database"}, "ground_state": {"method": "r²SCAN+rVV10", "program": "our DFT code", "energy_above_hull_meV_per_atom": 68, "magnetic_order": "none"}, "notes_on_the_results": {"notes": ["Part of Si 3p lies far down, among the s bands, which pull its lower mark down to −11.4 eV, and can pull its centre too, which comes out at −2.95 eV, so neither is given as a value.", "Part of Ge 4p lies far down, among the s bands, which pull its lower mark down to −9.6 eV, so that isn't given as a value.", "Energies are from the valence-band top, and states are counted down to −12 eV, or −17 for Ge 4s, Ge 4p, Si 3p and C 2p. A shell may have gaps between its marks, so its centre is a mean and needn't be a level. Weight in a distant band can pull a mark far out, and the centre too.", "The rest of the states lies in shells that aren't named, such as most elements' outer s, or in no orbital, as between the atoms. At the conduction-band bottom it is so large that the named shells are a poor description."]}, "run_times": {"this_property": ["Our DFT code, r²SCAN+rVV10 single point with density of states (71 atoms, 3×3×3 k-mesh, 7×7×7 k-mesh for the density of states): 1.8 min on 16 vCPUs (AMD EPYC)."]}}